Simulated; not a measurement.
{"film": "amorphous In–Ga–Zn oxide (In:Ga:Zn = 3:2:1)", "defect": "one added H", "method": "Plane-wave PAW DFT in VASP 6.6.1, with the potentials In_d, Ga_d_GW, Zn, O and H, at 450 eV, in a periodic amorphous cell of about 72 metal atoms, made self-consistent at the one k-point (¼, ¼, ¼). Each run begins with a rough one in PBEsol, which in a charged cell gives a BRMIX warning, as it starts from neutral atoms. Every run is a single point at a structure that r²SCAN relaxed in our DFT code, in a cell that a learned potential had quenched. A defect's structure is a minimum from a search about one site. It needn't be the lowest there, nor its charge the stable one. The cell has one defect for about 100 O, and a uniform background cancels any charge. Its O are matched to the perfect film's by the least movement, which also names any vacant site, and a distance from the defect is from the nearest of that site and its H. r²SCAN and LAK are meta-GGAs, and HSE06 is a screened hybrid. A shift is a core electron's binding energy, as XPS sees it, less its element's mean in the perfect cell. An initial-state shift has no hole, and is that of the depth of r²SCAN's 1s level, for the metals too. A shift with the hole comes from the cost in total energy of taking an electron from one atom's O 1s, In 3d, Ga 2p or Zn 2p shell and out of the cell, while the valence electrons relax, without spin, and the atoms and the other core electrons are held. That cost less the 1s level's depth is set against its mean over eight O, or two atoms of that metal, drawn at random from the perfect cell, and the difference is added to the initial-state shift. A defect's cell is aligned with the perfect one on the levels of the half of the atoms that lie furthest from the defect. The atoms described are any hydroxyl's O, the nearest metal to any H on metal and, where electrons are trapped, the nearby metal or pair of metals whose spheres gain most s electrons in r²SCAN. Beside an H, those must also match the metals that hold the electrons in our DFT code. If that leaves no O or no metal, the most changed one is added, which is that within 4 Å whose 1s level the defect moves most, up or down. In, Ga and Zn count as bonded to O within 2.65, 2.35 and 2.5 Å, and to H within 2.45, 2.2 and 2.25, and H to O within 1.3.", "film's_making": "The film is modelled by 8 cubic, periodic and stoichiometric cells of 174 atoms, with no surface and no hydrogen of their own. A learned potential cooled each from a melt, at 10 K/ps from 1,900 to 700 K, at no pressure. r²SCAN relaxed the cells to zero pressure, though a cube keeps a shear stress of about 1 GPa, and aged them: it put a vacancy (neutral, and +2) or a proton at each O, or a hydride beside each metal atom, relaxed, undid that and relaxed again, and kept any form that was over 0.04 eV lower with no O–O or metal–metal bond. A wider search can still find lower ones. A sputtered or ALD film isn't made so, and its structure may differ.", "known_errors": "An initial-state shift can have the wrong sign beside a defect: in our first 450 or so defects, r²SCAN's hole added 0.4 to 1.0 eV at a hydroxyl, and took 0.3 to 1.0 eV from a metal with trapped electrons, 0.2 ± 0.1 from a hydride's metal and 0.1 ± 0.2 from an O beside a vacancy. Beside a charged defect that was alone, with no free carriers, the shifts would be roughly 0.2 eV higher for each positive charge and lower for each negative one, which can be 100% of them, and that isn't added. The few drawn atoms leave the zero of the shifts with a hole unsure by about 0.04 eV, or 8% of a shift of 0.5 eV. In five defects' cells, a cutoff of 600 eV or four k-points moved r²SCAN's shifts by at most 0.01 eV, or 2% of their mean size. Between gases, such shifts were within about 5% of those of PySCF with all electrons, though each metal had only two or three gases. No larger cell was tried, and no second code has repeated a film.", "lab_check": "Against hydroxyls' measured O 1s shifts in eight crystalline hydroxides and oxyhydroxides, r²SCAN's were 14% (0.16 eV) off on average, mostly too small, which passes our bar of 25%. LAK's and HSE06's were 12% off. In amorphous InGaZnO₄, ZnGa₂O₄ and ZnAl₂O₄, seven separations of O 1s from a metal's line, less the same in that metal's own oxide, were 92% (0.23 eV) off in r²SCAN, which misses that bar, though the sources themselves scatter by 0.1 to 0.3 eV. The shifts of metal–metal bonds in GaSe and InSe had the right sign and were 33% too small, but are too few for a test. No shift at a vacancy or a hydride was checked.", "series": "XPS shifts: added H atoms in amorphous In–Ga–Zn oxide (In:Ga:Zn = 3:2:1)", "cell": {"name": "cell 4, site 122", "atoms_with_no_defect": "In36 Ga24 Zn12 O102", "side_Å": 13.03, "film's_density_g/cm³": 6.15}, "charge": "−1", "hydrogen_is": "H on metal", "atoms_within_4_Å_of_the_defect_or_described_below,_by_their_numbers_in_this_cell,_xyz_in_Å": "H 174: 0.00 0.00 0.00; In 0: 1.59 -0.53 -0.78; In 29: -1.81 -0.27 -0.37; O 172: -1.62 1.08 1.29; O 169: 0.12 -0.42 -2.42; O 140: 1.27 -1.00 2.03; O 136: 1.95 1.72 -0.03; In 35: 0.22 2.21 1.47; O 157: -1.64 -1.75 1.25; O 106: 0.95 -2.63 -0.33; In 12: -0.90 -0.51 2.79; O 129: -2.23 1.57 -1.48; Zn 65: -0.83 1.21 -2.85; Ga 41: 1.27 -2.72 1.47; O 122: 0.50 1.11 3.24; O 144: -0.08 3.50 -0.13; O 168: 3.46 -1.12 0.00; O 133: 0.72 2.55 -2.73; O 142: -3.38 -1.33 -1.24; Ga 45: 2.04 2.92 -1.47; O 83: 2.85 -0.57 -2.58; Ga 46: 2.17 0.03 3.29", "about_this_form": ["This form came from a search for H on metal, which usually isn't the lowest at this charge: in r²SCAN a hydroxyl beside a metal–metal bond is often lower."], "atoms": [{"line": "O 1s of atom 140", "is": "the most changed O within 4 Å", "neighbours_(and_how_many_O_each_metal_has)": "Ga at 1.81 Å (4 O), Ga at 1.86 Å (5 O), In at 2.35 Å (6 O)", "from_the_defect_Å": 2.6, "in_the_perfect_film": "Ga at 1.84 Å (4 O), Ga at 1.90 Å (5 O), In at 2.41 Å (6 O), In at 2.51 Å (6 O)", "moved_from_there_Å": 0.19, "initial-state_shift_in_r²SCAN_eV": -0.2, "of_which_the_change_from_the_perfect_film_eV": -0.53, "shift_with_the_hole_eV": {"r²SCAN": -0.03, "LAK": -0.02, "HSE06": -0.04}}, {"line": "In 3d of atom 0", "is": "the nearest metal to an H on metal", "neighbours": "O at 2.11, 2.20, 2.21, 2.25 and 2.40 Å; H at 1.85 Å; nearest metal Ga at 3.16 Å", "from_the_defect_Å": 1.85, "in_the_perfect_film": "O at 2.07, 2.08, 2.23, 2.25, 2.28 and 2.51 Å; nearest metal Ga at 3.06 Å", "moved_from_there_Å": 0.2, "initial-state_shift_in_r²SCAN_eV": 0.01, "of_which_the_change_from_the_perfect_film_eV": 0.0, "shift_with_the_hole_eV": {"r²SCAN": -0.16, "LAK": -0.18, "HSE06": -0.17}}], "other_atoms_within_4_Å": {"columns": "the atom (and its neighbours), its distance from the defect in Å, its initial-state shift in r²SCAN, and the change in that from the perfect film, in eV", "rows": ["In 29 (4 O and 1 H, was 5 O) 1.87 0.28 0.45", "O 172 (In3Ga) 2.34 -0.31 -0.24", "O 169 (In2Zn) 2.46 -0.68 -0.43", "O 136 (In3Ga) 2.60 0.15 -0.21", "In 35 (6 O) 2.66 0.04 0.09", "O 157 (In2Ga) 2.70 -0.21 -0.11", "O 106 (InGaZn) 2.82 -0.31 -0.03", "In 12 (6 O) 2.97 -0.30 -0.09", "O 129 (In2Zn2) 3.10 -0.07 0.24", "Zn 65 (4 O) 3.20 -0.40 -0.22", "Ga 41 (4 O) 3.34 -0.11 -0.14", "O 122 (In3Ga) 3.46 -0.11 -0.05", "O 144 (In3) 3.50 -0.33 -0.05", "O 168 (In3) 3.63 -0.59 -0.14", "O 133 (Ga2Zn) 3.80 0.31 -0.15", "O 142 (In3) 3.84 -0.01 0.08", "Ga 45 (4 O) 3.85 0.21 -0.12", "O 83 (In4) 3.89 -0.21 -0.36", "Ga 46 (5 O) 3.94 -0.21 -0.19"]}, "initial-state_shifts_in_r²SCAN_of_the_cell's_102_O": {"mean_change_from_the_perfect_film_of_the_13_within_4_Å_eV": -0.15, "greatest_eV": {"here": 0.89, "at_the_same_sites_in_the_perfect_film": 0.91}, "number_over_+0.8_eV": {"here": 1, "at_the_same_sites_in_the_perfect_film": 1}}, "rough_addition_to_the_shifts_beside_the_defect_if_it_were_alone,_with_no_background_or_free_carriers,_as_a_point_charge_in_the_film's_calculated_static_permittivity_eV": -0.18, "mean_seconds_for_one_hole_on_16_vCPUs,_with_the_last_two_starting_from_r²SCAN's_orbitals": {"the start in PBEsol": 317, "r²SCAN": 552, "LAK": 710, "HSE06": 3374}, "run_times": ["r²SCAN ground state, with core levels and field gradients, in VASP, 2 runs (174 to 175 atoms): 403 to 548 s each on 16 vCPUs (AMD EPYC, Intel Xeon).", "single points with a core hole in r²SCAN, then LAK, then HSE06, in VASP, 2 runs (175 atoms): 3,784 to 6,122 s each on 16 vCPUs (AMD EPYC, Intel Xeon).", "LAK ground state, with core levels and field gradients, in VASP (175 atoms): 639 s on 16 vCPUs (Intel Xeon).", "HSE06 ground state, with core levels and field gradients, in VASP (175 atoms): 1,756 s on 16 vCPUs (AMD EPYC)."]}